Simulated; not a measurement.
{"formula": "La2AgInSe5", "space_group": "Pnma", "property": "spin–orbit splittings at the band edges", "method": {"name": "r²SCAN with spin–orbit coupling", "program": "dft", "known_error": "In our tests on 11 semiconductors with no atom heavier than tellurium, r²SCAN's split-off energies were typically 5% under the measured ones (in Carrier and Wei, arXiv:cond-mat/0403409), while its gaps are usually too narrow, and its spin splittings have had only one test against measurement (Sakano et al., arXiv:1205.3005)."}, "notes": ["The bands, and so the gap, were made self-consistent with spin–orbit coupling, with no atom moved.", "The crystal has an inversion, which with time reversal keeps every level twofold, so no band's spins are split.", "Coordinates of k are in the reciprocal axes of the conventional cell.", "The remaining notes are on the crystal's structure and ground state.", "r²SCAN+rVV10 puts Cu's and Ag's filled d levels too high, so such a compound's gap is typically 0.6 to 1.1 eV too narrow, and can close."], "values": {"r²SCAN_gap_without_the_coupling_eV": 1.15, "r²SCAN_gap_with_the_coupling_eV": 1.13, "valence_top_at": "near k = (0.38, 0.06, 0)", "conduction_bottom_at": "Γ", "valence_spin_splitting_meV": 0, "valence_spin_splitting_coefficient_α_eV_Å": 0, "conduction_spin_splitting_meV": 0, "conduction_spin_splitting_coefficient_α_eV_Å": 0}, "structure": {"cell": {"a": 12.002, "b": 4.167, "c": 18.152}, "sites": [["Ag", "4c", 0.0885, 0.25, 0.0057], ["La", "4c", 0.1357, 0.25, 0.4115], ["La", "4c", 0.4765, 0.25, 0.3135], ["In", "4c", 0.1912, 0.25, 0.6428], ["Se", "4c", 0.1852, 0.25, 0.8792], ["Se", "4c", 0.2454, 0.25, 0.23], ["Se", "4c", 0.3848, 0.25, 0.0378], ["Se", "4c", 0.3985, 0.25, 0.5923], ["Se", "4c", 0.4819, 0.25, 0.8099]], "relaxed_in": "r²SCAN+rVV10", "starting_structure": "a guess, made by putting other elements into another crystal's structure, and relaxing or resizing it with learned potentials"}, "ground_state": {"method": "r²SCAN+rVV10", "program": "dft", "energy_above_hull_meV_per_atom": 0, "magnetic_order": "none"}, "notes_on_the_results": {"notes": ["Without the coupling, neither edge is a threefold level that lies clear of the other bands, so no split-off energy is given."]}, "run_times": {"this_property": ["r²SCAN single point (36 atoms, 12 k-points): 45 s on 4 vCPUs (Intel Xeon).", "r²SCAN single point (36 atoms, 40 k-points): 41 s on 16 vCPUs (Intel Xeon).", "r²SCAN single point with band energies, 5 runs (36 atoms, 12 k-points): from 24 s (bands at 17 k-points) to 43 s (bands at 34 k-points) on 16 vCPUs (Intel Xeon), summing to 2.7 min.", "r²SCAN+SOC single point with band energies (36 atoms, 12 k-points, with a search for the band edges over many further k-points): 3.3 min on 16 vCPUs (Intel Xeon).", "Together these used 1.8 vCPU-hours."]}}